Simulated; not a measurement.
{"formula": "LiCu(SO4)F", "space_group": "C2/c", "property": "Bader charges", "method": {"name": "r²SCAN+U (U = 3 eV on Cu), with Bader's analysis of the density", "program": "our DFT code", "known_error": "In our tests on over 100 crystals, our DFT code's and VASP's mean charges of an element differed by 0.01 e in the median, and by about 0.3 e at most, in perchlorates, where our DFT code's match a calculation with all the electrons."}, "notes": ["Sites are numbered by element in the order of the structure's list, and are given only where an element's atoms differ by 0.05 e or more.", "A Bader charge is not an oxidation state: in a salt it's usually smaller, and in an alloy it also counts how the atoms share the space.", "Our own script averages the atoms' charges, and gives any maximum of the density on a bond between two like atoms of a non-metal or metalloid to those atoms.", "The remaining notes are on the crystal's structure and ground state.", "In our tests on ten oxides and oxychlorides of divalent Cu, the gap in r²SCAN with a U missed measured ones by 0.4 eV on average, and was from 1.0 too narrow to 0.4 too wide.", "r²SCAN+U can choose the wrong magnetic order, or give one to a crystal that really has none."], "structure": {"cell": {"a": 12.799, "b": 6.118, "c": 10.041, "beta": 117.46}, "sites": [["Li", "8f", 0.0452, 0.2329, 0.495], ["Cu", "8f", 0.1413, 0.1002, 0.8319], ["S", "8f", 0.1711, 0.4109, 0.2936], ["O", "8f", 0.0847, 0.4482, 0.1385], ["O", "8f", 0.1401, 0.2179, 0.3583], ["O", "8f", 0.1778, 0.4042, 0.8934], ["O", "8f", 0.209, 0.1246, 0.6931], ["F", "8f", 0.0261, 0.089, 0.9006]], "relaxed_in": "r²SCAN+U (U = 3 eV on Cu)", "starting_structure": "a calculated one from the Materials Project"}, "values": {"mean_charges_e": {"Li": 0.93, "Cu": 1.38, "S": 4.1, "O": -1.4, "F": -0.79}, "charges_of_unlike_sites_e": {"O1": -1.44, "O2": -1.4, "O3": -1.37, "O4": -1.4}, "mean_basin_volumes_Å3": {"Li": 3.3, "Cu": 9.7, "S": 3.4, "O": 14.3, "F": 13.5}}, "ground_state": {"method": "r²SCAN+U", "program": "our DFT code", "energy_above_hull_meV_per_atom": 4, "magnetic_order": "antiferromagnetic"}, "run_times": {"this_property": ["Our DFT code, r²SCAN+U single point with Bader charges (64 atoms, 60 k-points, spin-polarised): 8.3 min on 16 vCPUs (AMD EPYC)."]}}